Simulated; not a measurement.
{"formula": "HfFe4Zn", "space_group": "F-43m", "property": "magnetic ground state among collinear orders", "method": {"name": "r²SCAN", "program": "dft", "known_error": "On metals of V to Ni other than oxides and halides in our tests, it told rightly whether a magnet has a net moment or is an antiferromagnet in 82 of 96, made strong magnets' net moments 14% too large on average, and gave moments to 13 of 22 that have no magnetic order. Its competing phases and elements may have used any of our builds. Put on one zero, their energies agreed within 0.13 meV per atom in nine of ten, but about one magnetic run in fifty ended in another state."}, "notes": ["The moments are spins alone, and a site's is that within a sphere whose radius is about 0.4 of its atom's shortest bond.", "The values with spin–orbit coupling rest on a further run, with no atom moved and the spins started along c. All the others leave it out.", "Moments that are too large can reverse the polarisation's sign, as they do in iron.", "r²SCAN puts the magnetic metals Cr, Fe and Co too low in energy beside many of their compounds, so one that has been made can seem unstable, most of all where that element is among its competing phases.", "In our tests r²SCAN made most magnetic metals' net moments too large, a few by over half. A weak moment can be several times too large, and even a large one may not be real."], "caution": "Some of these results are doubtful; see the notes after them.", "values": {"magnetic_order": "ferrimagnetic", "kind_of_order_is_decided_in_this_method": true, "net_moment_μB_per_formula_unit": 8.59, "magnetisation_T": 1.23, "site_moments_μB": {"Hf": -0.51, "Fe": 2.49, "Zn": -0.11}, "spin_polarisation_at_fermi_level_percent": -63, "with_spin_orbit": {"sizes_of_spin_moments_μB": {"Hf": 0.52, "Fe": 2.48}, "net_spin_moment_μB_per_formula_unit": 8.54}, "without_it_on_the_same_k_points": {"sizes_of_spin_moments_μB": {"Hf": 0.53, "Fe": 2.49}, "net_spin_moment_μB_per_formula_unit": 8.54}, "list_of_orders": [{"order": "parallel spins on Fe with Hf opposed", "energy_meV_per_magnetic_atom": 0}, {"order": "spins opposed in none of the Fe–Fe pairs at 2.42 Å and half at 2.44 Å", "energy_meV_per_magnetic_atom": 62}, {"order": "spins opposed in none of the Fe–Fe pairs at 2.42 Å and 2/3 at 2.44 Å", "energy_meV_per_magnetic_atom": 91}, {"order": "spins opposed in half of the Fe–Fe pairs at 2.42 Å and none at 2.44 Å", "energy_meV_per_magnetic_atom": 119}]}, "structure": {"cell": {"a": 6.882}, "sites": [["Hf", "4a", 0, 0, 0], ["Fe", "16e", 0.6255, 0.6255, 0.6255], ["Zn", "4c", 0.25, 0.25, 0.25]], "relaxed_in": "r²SCAN", "starting_structure": "a calculated one from the Alexandria database"}, "ground_state": {"method": "r²SCAN", "program": "dft", "energy_above_hull_meV_per_atom": 86}, "notes_on_the_results": {"notes": ["By their coarse meshes of k-points, the list's energies can be several meV off.", "The polarisation is averaged over about 0.1 eV, and is negative since it favours the minority spin.", "This is the lowest state found from nine collinear starts. The list's distances and energies, per Fe, are from rougher runs with fewer k-points, on the structure relaxed from parallel spins. With the two compared states relaxed and with the full k-points, the best other state whose large spins aren't parallel lies 58 meV per Fe higher. The list leaves out further states, from +166 up."]}}